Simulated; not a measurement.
{"formula": "Ba2SbTe5", "space_group": "I4mm", "property": "plasma frequency and Fermi velocity", "method": {"name": "r²SCAN+rVV10", "program": "The DFT code and BoltzTraP2 26.3.1", "known_error": "In our tests on 28 metals, its plasma frequencies missed the measured ones by 13% in the median and were mostly too high, most of all in the magnets Fe and FeSn, at 1.7 and 2.6 times the measured."}, "notes": ["BoltzTraP2 interpolated the bands from 75 irreducible k-points. The sums over the Fermi surface are at 300 K, without spin–orbit coupling. The plasma frequency is Drude's, unscreened. All electrons are taken to have one mean free path λ, which isn't calculated. Correlations that make electrons heavier are left out."], "structure": {"cell": {"a": 8.318, "c": 8.699}, "sites": [["Ba", "4b", 0, 0.5, 0], ["Sb", "2a", 0, 0, 0.1782], ["Te", "2a", 0, 0, 0.8322], ["Te", "8c", 0.2456, 0.2456, 0.2516]], "relaxed_in": "r²SCAN+rVV10", "starting_structure": "a calculated one from the Alexandria database"}, "values": {"plasma_frequency_eV": 4.24, "rms_fermi_velocity_1e5_m_per_s": 10.2, "resistivity_times_mean_free_path_1e-16_ohm_m2": 30.3, "lowest_plasma_frequency_eV": 1.25, "highest_plasma_frequency_eV": 5.12, "resistivity_times_mean_free_path_along_best_axis_1e-16_ohm_m2": 21.0, "resistivity_times_mean_free_path_along_worst_axis_1e-16_ohm_m2": 275}, "ground_state": {"method": "r²SCAN+rVV10", "program": "dft", "energy_above_hull_meV_per_atom": 110, "magnetic_order": "none"}, "notes_on_the_results": {"notes": ["The plasma frequency is 5.12 eV in the ab plane and 1.25 along c, with a root mean square of 4.24. On their own k-mesh, these sums have 0.25 states per eV and atom at the Fermi level.", "The resistivity times λ is 21.0 × 10⁻¹⁶ Ω m² in the ab plane and 275 along c, with a harmonic mean of 30.3."]}, "run_times": {"this_property": ["r²SCAN+rVV10 single point with band energies (8 atoms, 192 k-points, bands at 36 k-points): 25 s on 4 vCPUs (AMD EPYC).", "r²SCAN+rVV10 single point with band energies, 2 runs (8 atoms, 192 k-points): 12 s (bands at 75 k-points) and 44 s (bands at 320 k-points) on 16 vCPUs.", "BoltzTraP2, band interpolation and Boltzmann transport, 2 runs (8 atoms, 5 bands): 10 s (75 irreducible k-points) and 11 s (36 irreducible k-points) on 4 vCPUs (Intel Xeon).", "Together these used 18 vCPU-minutes."]}}